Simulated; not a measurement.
{"formula": "Ca6TaO8", "space_group": "Fm-3m", "property": "Bader charges", "method": {"name": "r²SCAN, with Bader's analysis of the density", "program": "our DFT code", "known_error": "In our tests on over 100 crystals, our DFT code's and VASP's mean charges of an element differed by 0.01 e in the median, and by about 0.3 e at most, in perchlorates, where our DFT code's match a calculation with all the electrons."}, "notes": ["Sites are numbered by element in the order of the structure's list, and are given only where an element's atoms differ by 0.05 e or more.", "A Bader charge is not an oxidation state: in a salt it's usually smaller, and in an alloy it also counts how the atoms share the space.", "Our own script averages the atoms' charges, and gives any maximum of the density on a bond between two like atoms of a non-metal or metalloid to those atoms.", "Electrons between the atoms, as in an electride, count as an atom's unless the density has a maximum there.", "The values leave out spin–orbit coupling.", "The remaining notes are on the crystal's structure and ground state.", "Without a U, r²SCAN can turn an insulating oxide or halide with moments into a metal.", "r²SCAN can give a metal moments that are too large, or that the real one lacks, and can choose the wrong order."], "caution": "The crystal's structure or ground state is in some doubt; see the notes after the results.", "structure": {"cell": {"a": 9.482}, "sites": [["Ca", "24d", 0, 0.25, 0.25], ["Ta", "4a", 0, 0, 0], ["O", "8c", 0.25, 0.25, 0.25], ["O", "24e", 0.2162, 0, 0]], "relaxed_in": "r²SCAN", "starting_structure": "a calculated one from the Alexandria database"}, "values": {"mean_charges_e": {"Ca": 1.51, "Ta": 2.69, "O": -1.47}, "charges_of_unlike_sites_e": {"O1": -1.53, "O2": -1.45}, "mean_basin_volumes_Å3": {"Ca": 12.0, "Ta": 9.9, "O": 16.2}}, "ground_state": {"method": "r²SCAN", "program": "our DFT code", "energy_above_hull_meV_per_atom": 77, "magnetic_order": "ferromagnetic", "kind_of_order_is_decided_in_this_method": false}, "notes_on_the_results": {"notes": ["The remaining notes are on the crystal's structure and ground state.", "The magnetic order is undecided, since the lowest states are too close to rank with confidence.", "The ground state's Fermi level lies about 0.4 eV above a gap of about 4.5 eV, with 1 electron between them for every 15 atoms."]}, "run_times": {"this_property": ["Our DFT code, r²SCAN single point with Bader charges (15 atoms, 432 k-points, spin-polarised): 35 s on 4 vCPUs (AMD EPYC)."]}}